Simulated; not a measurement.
{"material": "amorphous Hf₁O₁.₂₂N₀.₅₂ on Si₃Ge", "family": "amorphous insulators on silicon, germanium and other cubic channels", "design": {"channel": "Si3Ge", "host": "Hf", "guest": "Hf", "share": 0.5, "nitrogen": 0.3}, "what": "band alignment of amorphous Hf₁O₁.₂₂N₀.₅₂ and Si₃Ge(001), as the mean of 10 stacks", "method": "A stack is periodic, with two abrupt interfaces on Si₃Ge(001), and has no native oxide, interlayer, hydrogen or fixed charge. The insulator has just enough extra anions to take the electrons of the faces' cut bonds. The channel is an unstrained, ordered cell of eight atoms, and not a random alloy. The insulator was melted and quenched between the faces by the learned potential PET-MAD, with every mass set to 25 u, under restraints that keep the channel whole, its back bonds free of anions, the anions apart and the film unpolarised. Then r²SCAN relaxed it for up to about eight steps at one k-point, with the channel's inner planes held, and lined up the two sides by the potentials at their atoms. The insulator's edges are medians over 6 cells of the glass alone, which PET-MAD quenched and r²SCAN relaxed. They are from PBE0 with 1/ε∞ of exact exchange, in one snapshot of PET-MAD's zero-point and 300 K vibrations. The channel's edges are HSE06's at r²SCAN's lattice, with the valence edge raised as spin–orbit coupling raises r²SCAN's. The code is our DFT code, but for the channel's lattice and spin–orbit shift and the glass's ε∞, which are VASP's. The optical permittivity is from r²SCAN in VASP.", "check_against_measurements": {"summary": "This method failed its check, against internal photoemission from one group on 12 channels and photoemission from seven groups on silicon. Between channels, a change in the insulator's conduction edge over the channel's valence edge was 0.68 eV off (root mean square), where 0.5 was allowed and predicting no change gives 0.70. A change of insulator was 0.69 eV off for electrons, against 0.64, and 0.87 for holes, against 0.92. Without silica, both were about twice as far off as predicting no change. Against internal photoemission, the conduction edges of insulators other than silica lay 0.5 eV too low on silicon, on average, and 0.5 eV too high on germanium. Barriers for holes were 0.7 eV too high on average, and Al₂O₃'s and HfO₂'s on silicon 0.9 to 2.3 eV too high. Nine of the alloy channels weren't compared, SiGe among them. The channel's gap, which the barrier for electrons subtracts, is unchecked, as are the density, the permittivity and the bonds.", "properties": {}}, "caveats": ["The potential feels no long-range field, and it sets where the ions near the interface end up, and so the interface's dipole. Melting eight pairs again in r²SCAN moved their mean barriers by up to 0.7 eV, and the standard errors leave that out.", "A stack has a gap if r²SCAN gives it over 0.3 eV at its one k-point. The others are averaged in, and the mean is unsound if they are the majority.", "By our own rule, a cell is partly crystallised if its cations' strongest Bragg peak is over half a perfect crystal's. Glassy ones have 0.15 to 0.4 of it, and some lie between.", "The hybrid's gaps of these glasses can miss those of real films by about 2 eV either way. Silica's is 9.9 eV against a measured 8.9 (Afanas'ev and Stesmans, 2000)."], "against_photoemission": "This very pair wasn't compared. In the check's HfO₂ on Si, the insulator's conduction edge over the channel's valence edge is 0.65 eV below the median of 3 series of measurements (whose values span 0.1 eV), and the barrier for holes is 1.12 eV above the median of 6 series of measurements (whose values span 0.6 eV). Nitrogen moves the valence edge, and this design may miss by another amount.", "percent_of_stacks_with_a_gap": 70.0, "channel_gap_ev": 0.915, "values": {"electron_barrier_ev": 1.477, "hole_barrier_ev": 1.916, "insulator_gap_ev": 4.308, "density_g_cm3": 9.632, "optical_permittivity": 5.165}, "standard_errors_of_sampling": {"electron_barrier_ev": 0.134, "hole_barrier_ev": 0.144, "insulator_gap_ev": 0.069, "density_g_cm3": 0.112, "optical_permittivity": 0.087}, "standard_deviation_between_stacks_ev": 0.411, "with_the_glass_edges_from": {"r2scan": {"electron_barrier_ev": 1.062, "hole_barrier_ev": 1.365}, "hse06": {"electron_barrier_ev": 1.397, "hole_barrier_ev": 1.863}, "dielectric_dependent_pbe0_at_rest": {"electron_barrier_ev": 1.589, "hole_barrier_ev": 1.963}}, "partly_crystallised_but_counted_with_the_rest": {"stacks": "0 of 10", "cells_of_the_glass": "0 of 6"}, "definitions": "The barrier for holes is the channel's valence edge less the insulator's, and that for electrons is the insulator's conduction edge less the channel's. By our own rule, the glass's valence edge passes over one filled level for every 20 anions, which in oxides usually puts it 0.2 to 0.7 eV under the highest, and with nitrogen can put it further. Its conduction edge passes over up to as many empty levels that are spread over fewer than ten atoms.", "run_times": ["r²SCAN and HSE06 on the channel's crystal in our DFT code (8 atoms): 120 s on 16 vCPUs (Intel Xeon).", "melt, quench and vibrations of the glass with PET-MAD, 6 runs (104 atoms): 945 to 2,884 s each on 4 vCPUs (AMD EPYC, Intel Xeon).", "r²SCAN relaxation of the glass in our DFT code, 6 runs (104 atoms): 218 to 362 s each on 16 vCPUs (AMD EPYC, Intel Xeon).", "levels of the glass in our DFT code, once with HSE06 and twice with dielectric-dependent PBE0, 6 runs (104 atoms): 527 to 971 s each on 16 vCPUs (AMD EPYC, Intel Xeon).", "melt and quench of the insulator on the channel with PET-MAD, 10 runs (217 atoms): 574 to 1,238 s each on 16 vCPUs (AMD EPYC, Intel Xeon).", "r²SCAN relaxation of the stack in our DFT code, 10 runs (217 atoms): 210 to 657 s each on 16 vCPUs (AMD EPYC, Intel Xeon)."]}